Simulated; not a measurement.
{"formula": "VMoO5", "space_group": "P4/n", "property": "relaxed structure and ground state", "method": {"name": "vdW-DF3-opt2", "program": "VASP 6.6.1", "in_general": "The crystal is relaxed with density functional theory in VASP, a plane-wave PAW code, using vdW-DF3-opt2, a nonlocal van der Waals functional, with spin. DFT starts from a learned potential's guess (PET-MAD or PET-OMat) where that lies near the starting structure, and from the starting structure too where the guess goes far. A few collinear magnetic orders are tried wherever a moment survives, and the relaxation keeps the starting symmetry unless such an order lowers it. All this is at 0 K, for perfectly ordered crystals, without zero-point energy, spin–orbit coupling or a Hubbard U. VASP gives the energies, forces and stresses, and our own optimiser moves the atoms and the cell, with the stress corrected for the finite cutoff.", "caveats": ["This functional's exchange is a GGA's, which makes a magnetic insulator's gap far too narrow, or closes it. In our test rev-vdW-DF2 gave NiCl₂ 1.0 eV, where HSE06 gave 4.2."]}, "notes": ["This functional's exchange is a GGA's, which makes a magnetic insulator's gap far too narrow, or closes it. In our test rev-vdW-DF2 gave NiCl₂ 1.0 eV, where HSE06 gave 4.2."], "caution": "Some of these results are doubtful; see the notes after them.", "values": {"volume_Å3_per_atom": 13.35, "density_g_per_cm3": 4.03, "formation_energy_eV_per_atom": -2.272, "band_gap_eV": 0.52, "least_direct_gap_eV": 0.52, "magnetic_order": "antiferromagnetic", "net_spin_moment_μB_per_formula_unit": 0.0, "largest_atomic_spin_moment_μB": 0.48}, "structure": {"origin_choice": 2, "cell": {"a": 6.595, "c": 4.297}, "sites": [["V", "2c", 0.25, 0.25, 0.3426], ["Mo", "2a", 0.25, 0.75, 0], ["O", "2c", 0.25, 0.25, 0.7167], ["O", "8g", 0.0332, 0.7161, 0.7593]], "relaxed_in": "vdW-DF3-opt2", "starting_structure": "a measured one from the Crystallography Open Database", "before_relaxation": {"space_group": "P4/n", "origin_choice": 2, "cell": {"a": 6.608, "c": 4.265}, "sites": [["V", "2c", 0.25, 0.25, 0.3395], ["Mo", "2a", 0.25, 0.75, 0], ["O", "2c", 0.25, 0.25, 0.7327], ["O", "8g", 0.0377, 0.7034, 0.7597]]}}, "measured": ["Measured at an unlisted temperature: a = 6.608 Å and c = 4.265 Å (Acta Chemica Scandinavica 20, 722, 1966; COD 1535988). The relaxed volume is 0.3% larger. In the measured cell, the relaxed fractional coordinates put every atom within 0.09 Å of its measured place."], "notes_on_the_results": {"notes": ["Relaxed VMoO₅: space group P4/n, 14 atoms in the primitive cell, 13.35 Å³ per atom, 4.03 g/cm³", "Neighbours: V has 5 O (1 at 1.61 and 4 at 1.93 Å) [VO₅ square pyramid]. Mo has 4 O at 1.78 Å [MoO₄ tetrahedron]. O1 has 1 V at 1.61 Å. O2 has 1 Mo at 1.78 Å and 1 V at 1.93 Å (Mo–O–V 153°). The shortest V–Mo distance is 3.61 Å.", "The strongest bonds, judged by their lengths, form layers, and the shortest contact between those is V–O at 2.69 Å. The longer bonds between the layers would make it count as three-dimensional if all were about 0.1 Å shorter, so calling it layered says little about how firmly the layers hold.", "DFT ends in this structure both from the starting structure and from a learned potential's guess.", "Formation energy: −2.272 eV per atom, from bcc V (space group Im-3m), bcc Mo (space group Im-3m) and O₂ molecules.", "Magnetism: antiferromagnetic, with no net moment. Spins are parallel out to 4.30 Å, and opposed in all of the V–V pairs at 4.86 Å and in all at 5.52 Å. The spins form alternating (100) layers, 3.3 Å apart. The moments within atomic spheres, whose radii are about 0.4 of each atom's shortest bond and so grow with it, are V ±0.48, O1 ±0.06 μB.", "This is the lowest state found from 12 collinear starts. On the structure relaxed from parallel spins, rougher runs with fewer k-points give the states these energies in meV per V, by the share of V–V pairs that are opposed: all at 4.27 Å and none at 4.83 Å, −58; half at 4.27 Å and half at 4.83 Å, −58; this order (none at 4.27 Å and all at 4.83 Å), −58; none at 4.27 Å and half at 4.83 Å, −24; parallel, 0. With each relaxed and with the full k-points, this state lies 62 meV per V below parallel spins. The order that is lowest in the list has no final run to set against this one, so the pattern of the opposed spins is in doubt. The list leaves out further states, from −20 up. In the list, the state at 0 is a metal.", "Band gap (vdW-DF3-opt2): 0.52 eV, direct, at M. The valence bands are as high at a point near k = (0.5, 0.5, 0.25), to within 0.01 eV. Here k is in the reciprocal axes of the conventional cell."], "on_the_method": {"caveats": ["The order that is lowest in the list has no final run to set against this one, so the pattern of the opposed spins is in doubt."]}}, "run_times": {"this_calculation": ["VASP, vdW-DF3-opt2 single point, 8 runs (14 atoms, light settings): from 58 s (24 k-points, spin-polarised) to 2.2 min (72 k-points, spin-polarised) on 16 vCPUs, summing to 11 min.", "VASP, vdW-DF3-opt2 single point, 7 runs (spin-polarised, light settings): from 2.1 min (28 atoms, 36 k-points) to 9.6 min (56 atoms, 18 k-points) on 32 vCPUs, summing to 32 min.", "The learned potential PET-OMat, finite-difference Hessian to precondition DFT's relaxation, 7 runs (14 atoms): 9 to 12 s each on 4 vCPUs (AMD EPYC), summing to 73 s.", "VASP, vdW-DF3-opt2 relaxation, 7 runs (14 atoms): from 4.4 min (128 k-points, 3 steps) to 27 min (128 k-points, spin-polarised, 10 steps) on 16 vCPUs, summing to 77 min.", "VASP, vdW-DF3-opt2 single point with band energies (14 atoms, 128 k-points, bands at 114 k-points, spin-polarised): 8.6 min on 16 vCPUs (Intel Xeon).", "Together these used 43 vCPU-hours."]}}